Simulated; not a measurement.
{"formula": "YVSe4", "space_group": "P-1", "property": "orbital make-up of the electronic states", "method": {"name": "r²SCAN+rVV10, with Löwdin's projections of the states", "program": "our DFT code", "known_error": "In our tests on 61 crystals, our DFT code and VASP agreed within 0.05 eV on a centre and 1 point on a share nine times in ten, but another choice of orbitals often changes a share by 10 to 60% of itself, and typically moves a centre by 0.1 eV, or by 0.3 for an early metal's d and 0.7 for a metal's p."}, "notes": ["Our DFT code projects the states on free atoms' orbitals, made orthogonal by Löwdin's method, and our own script averages over energy, so counts and shares are approximate.", "A shell's centre is the mean energy of the middle 80% of its filled states, over all its element's atoms, and its marks are the means around their 10% and 90% points. Its count includes its share of the bonds, so a formally empty shell has one too.", "Energies are from the valence-band top, and states are counted down to −17 eV. A shell may have gaps between its marks, so its centre is a mean and needn't be a level. Weight in a distant band can pull a mark far out, and the centre too.", "The shares of the highest filled and the lowest empty state are means over any states that are degenerate with them. Those within 0.3 eV can differ, since a flatter band nearby can outweigh that state.", "The rest of the states lies in shells that aren't named, such as most elements' outer s, or in no orbital, as between the atoms. Most metals' empty p shells aren't projected on, so their neighbours' counts and shares take in part of that weight.", "The d shell of Y is wide enough to take in part of the neighbours' states, so its weight in the filled states can be too high.", "These states are calculated without spin–orbit coupling, which would split Se 4p.", "The remaining notes are on the crystal's structure and ground state.", "The gap in r²SCAN+rVV10 is typically 20 to 30% too narrow, by our tests."], "values": {"filled_shells": {"Y 4d": {"electrons_per_atom": 1.8, "centre_eV": null, "lower_mark_eV": null, "upper_mark_eV": -0.7}, "V 3d": {"electrons_per_atom": 3.8, "centre_eV": -2.17, "lower_mark_eV": -4.8, "upper_mark_eV": -1.2}, "Se 4p": {"electrons_per_atom": 4.5, "centre_eV": -2.01, "lower_mark_eV": -3.4, "upper_mark_eV": -0.6}}, "shares_within_0.3_eV_of_the_valence_band_top_percent": {"Se 4p": 88, "Y 4d": 5, "V 3d": 5, "the rest": 2}, "shares_within_0.3_eV_of_the_conduction_band_bottom_percent": {"V 3d": 71, "Se 4p": 16, "Y 4d": 7, "the rest": 5}, "shares_of_the_highest_filled_state_percent": {"Se 4p": 90, "Y 4d": 5, "V 3d": 3, "the rest": 2}, "shares_of_the_lowest_empty_state_percent": {"V 3d": 76, "Se 4p": 14, "Y 4d": 5, "the rest": 5}}, "structure": {"cell": {"a": 6.688, "b": 6.987, "c": 7.163, "alpha": 85.69, "beta": 90.3, "gamma": 81.68}, "sites": [["Y", "2i", 0.2033, 0.1986, 0.0611], ["V", "2i", 0.2982, 0.7641, 0.8056], ["Se", "2i", 0.0749, 0.038, 0.7288], ["Se", "2i", 0.1039, 0.5242, 0.7706], ["Se", "2i", 0.4006, 0.7784, 0.1067], ["Se", "2i", 0.4362, 0.2524, 0.3828]], "relaxed_in": "r²SCAN+rVV10", "starting_structure": "a calculated one from the Open Quantum Materials Database"}, "ground_state": {"method": "r²SCAN+rVV10", "program": "our DFT code", "energy_above_hull_meV_per_atom": 119, "magnetic_order": "none"}, "notes_on_the_results": {"notes": ["Part of Y 4d lies far down, among the s bands, which pull its lower mark down to −11.1 eV, and can pull its centre too, which comes out at −2.90 eV, so neither is given as a value."]}, "run_times": {"this_property": ["Our DFT code, r²SCAN+rVV10 single point with density of states (12 atoms, 4×4×4 k-mesh, 576-point k-mesh for the density of states): 55 s on 16 vCPUs (AMD EPYC)."]}}